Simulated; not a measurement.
{"formula": "YMg2Zn", "space_group": "F-43m", "property": "optical response and colour of a metal", "method": {"name": "r²SCAN", "program": "dft", "known_error": "In our tests on 21 metals, its reflectance near 633 nm missed the measured one by 4 percentage points in the median, but by 19 to 28 in copper, TiN and AuAl₂, and in an earlier test by 38 in VN."}, "notes": ["The spectrum is that of independent particles, without local fields or spin–orbit coupling. The free electrons' damping isn't calculated, but taken as 0.1 eV. The transitions between bands are smeared by 0.1 eV, and their lifetimes, which would smooth peaks and dips, are left out.", "A reflectance is a flat surface's at normal incidence, and the colour is that of its mirror reflection in daylight. They and ε are means over polarisations. The film is free-standing and has that mean ε, and the sunlight is AM1.5G. The sphere is far smaller than the wavelength, and a value for a range is a mean over photon energy. The dip is the lowest clear local minimum from 390 to 750 nm, and its place is only rough.", "The lowest plasmon is taken as the first energy at which ε₁ rises through zero with an ε₂ under 2, or under 5 if that zero is sharp. The strongest peak of energy loss can lie far higher. Over 8 eV ε₁ often grazes zero, so the plasmon can be many eV wide, and another zero could have counted. Its energy hasn't been tested against measurement."], "values": {"unscreened_plasma_energy_of_free_electrons_eV": 4.97, "lowest_plasmon_eV": 11.87, "interband_onset_eV": 0.4, "reflectance_percent": {"450 nm": 57, "550 nm": 52, "633 nm": 54, "650 nm": 54}, "permittivity_at_633_nm": {"ε1": -0.15, "ε2": 20}, "dip_in_reflectance": {"wavelength_nm": 580, "reflectance_percent": 51}, "interband_ε2": {"0.5 eV": 3.9, "0.75 eV": 9.9, "1 eV": 19, "1.25 eV": 30, "1.5 eV": 22, "2 eV": 19, "3 eV": 17, "5 eV": 4.4}, "plasmonic_quality_−ε1/ε2_at_633_nm": 0.01, "colour_CIELAB": {"L*": 77, "a*": 2, "b*": -4, "C*": 4}, "sunlight_absorbed_by_an_opaque_piece_percent": 43, "daylight_through_a_10_nm_film_percent": 23, "absorption_of_a_small_sphere_in_water_um2_per_um3": {"400 to 700 nm": 13, "700 to 1350 nm": 5.7}, "mean_interband_ε2_from_800_to_2500_nm": 19}, "structure": {"cell": {"a": 7.024}, "sites": [["Y", "4a", 0, 0, 0], ["Mg", "4b", 0.5, 0.5, 0.5], ["Mg", "4c", 0.25, 0.25, 0.25], ["Zn", "4d", 0.75, 0.75, 0.75]], "relaxed_in": "r²SCAN", "starting_structure": "a calculated one from the Open Quantum Materials Database"}, "ground_state": {"method": "r²SCAN", "program": "dft", "energy_above_hull_meV_per_atom": 53, "magnetic_order": "none"}, "notes_on_the_results": {"notes": ["The mean ε₁ first rises through zero at 0.87 eV, but with an ε₂ of 17 that is too damped to count as a plasmon. The lowest zero that is sharp, or has little loss, is the plasmon at 11.87 eV.", "Up to 8 eV, the mean ε₂ of the transitions between bands has a local peak of 30 at 1.3 eV. It first reaches 1 at 0.40 eV. A clear window, in which it stays under 1 just above the plasmon, is looked for only where the plasmon lies under 5 eV.", "The absorption of a small sphere of it in water has no strong, clear peak between 0.5 and 5 eV, but rises to 104 μm² per μm³ by 5 eV. The sphere's plasmon needs ε₁ near −3.5 and a small ε₂."]}, "run_times": {"this_property": ["r²SCAN single point with independent-particle optics (4 atoms, 9×9×9 k-mesh, 53 bands, k·p interpolation between the k-points): 21 s on 4 vCPUs (Intel Xeon)."]}}